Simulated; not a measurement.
{"formula": "Sr6AgZn5", "space_group": "Cmmm", "property": "electric field gradients and quadrupole couplings", "method": {"name": "r²SCAN", "program": "dft", "known_error": "In our tests on 74 crystals, 83 quadrupole couplings of various elements lay typically 10% from the measured ones, and within 25% four times in five, though small ones can be far off."}, "caution": "Some of these results are doubtful; see the notes after them.", "values": {"sites": null}, "structure": {"cell": {"a": 5.497, "b": 16.502, "c": 7.762}, "sites": [["Sr", "4k", 0, 0, 0.2501], ["Sr", "8n", 0, 0.3334, 0.2507], ["Ag", "2b", 0.5, 0, 0], ["Zn", "2c", 0.5, 0, 0.5], ["Zn", "4i", 0, 0.1708, 0], ["Zn", "4j", 0, 0.1657, 0.5]], "relaxed_in": "r²SCAN", "starting_structure": "a calculated one from the Alexandria database"}, "ground_state": {"method": "r²SCAN", "program": "dft", "energy_above_hull_meV_per_atom": 45, "magnetic_order": "none"}, "notes_on_the_results": {"notes": ["The gradients are for atoms at rest. Vzz is the tensor's principal value of largest size, in 10²¹ V/m², and η its asymmetry. C_Q is the size of eQVzz/h, for ⁶⁷Zn, which has spin 5/2 and Q = +122 mb (Stone, IAEA, INDC(NDS)-0833, 2021). A site's number counts its element's sites in the structure's order. None is given as a value, since a gradient at Zn didn't settle.", "At Zn1, Vzz = +0.97 along c and η = 0.59, so ⁶⁷Zn has C_Q = 2.85 MHz and its highest NQR line at 0.807 MHz.", "The gradient at Zn2 didn't settle, since its Vzz of about −0.09 changes by 0.12 on a coarser mesh of k-points.", "The gradient at Zn3 didn't settle, since its Vzz of about −0.21 changes by 0.07 on a coarser mesh of k-points.", "Vzz at other sites: Sr1 −0.05 (with η = 0.87, so of unsure sign), Sr2 +0.28, Ag −1.17.", "At another element's site that isn't called unsure, a coarser mesh of k-points may change the gradient by up to a quarter, or by 0.04 × 10²¹ V/m² where it is small."]}, "run_times": {"this_property": ["r²SCAN single point with electric field gradients, 2 runs (12 atoms): 13 s (270 k-points) and 20 s (540 k-points) on 16 vCPUs (AMD EPYC)."]}}